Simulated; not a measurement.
{"formula": "Ba2Cr7O14", "space_group": "R-3m", "property": "Bader charges", "method": {"name": "r²SCAN+U (U = 1 eV on Cr), with Bader's analysis of the density", "program": "our DFT code", "known_error": "In our tests on over 100 crystals, our DFT code's and VASP's mean charges of an element differed by 0.01 e in the median, and by about 0.3 e at most, in perchlorates, where our DFT code's match a calculation with all the electrons."}, "notes": ["A Bader charge is not an oxidation state: in a salt it's usually smaller, and in an alloy it also counts how the atoms share the space.", "Our own script averages the atoms' charges, and gives any maximum of the density on a bond between two like atoms of a non-metal or metalloid to those atoms.", "Electrons between the atoms, as in an electride, count as an atom's unless the density has a maximum there.", "The remaining notes are on the crystal's structure and ground state.", "r²SCAN+U can choose the wrong magnetic order, or give one to a crystal that really has none."], "caution": "The crystal's structure or ground state is in some doubt; see the notes after the results.", "values": {"mean_charges_e": {"Ba": 1.62, "Cr": 1.93, "O": -1.2}, "mean_basin_volumes_Å3": {"Ba": 22.0, "Cr": 7.7, "O": 12.0}}, "structure": {"cell": {"a": 5.783, "c": 27.567}, "sites": [["Ba", "6c", 0, 0, 0.29], ["Cr", "6c", 0, 0, 0.062], ["Cr", "6c", 0, 0, 0.4273], ["Cr", "9d", 0.5, 0, 0.5], ["O", "6c", 0, 0, 0.1291], ["O", "18h", 0.1599, 0.8401, 0.2052], ["O", "18h", 0.1627, 0.8373, 0.6184]], "relaxed_in": "r²SCAN+U (U = 1 eV on Cr)", "starting_structure": "a calculated one from the Materials Project"}, "ground_state": {"method": "r²SCAN+U", "program": "our DFT code", "energy_above_hull_meV_per_atom": 33, "magnetic_order": "ferromagnetic", "kind_of_order_is_decided_in_this_method": false}, "notes_on_the_results": {"notes": ["The remaining notes are on the crystal's structure and ground state.", "The magnetic order is undecided, since the lowest states are too close to rank with confidence.", "The ground state's Fermi level lies about 0.3 eV below a gap of about 1.1 eV, with 1 hole between them for every 23 atoms.", "The crystal comes out as a metal with its U, which suits insulators: a U favours moments, and an order of charges or orbitals that would open a gap can be missed."]}, "run_times": {"this_property": ["Our DFT code, r²SCAN+U single point with Bader charges (23 atoms, 392 k-points, spin-polarised): 38 s on 16 vCPUs (AMD EPYC)."]}}